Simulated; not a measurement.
{"material": "amorphous Al₇₆Si₁₂Zr₁₂ oxide", "family": "optical oxide films and glasses", "design": {"base": "Al", "second": "Si", "second_percent": 12, "third": "Zr", "third_percent": 12, "fourth": null, "fourth_percent": 0}, "nominal_atomic_percent": {"Al": 29.01, "O": 61.83, "Si": 4.58, "Zr": 4.58}, "method": "One cell of this glass, which learned potentials quenched from the melt and DFT then relaxed. One cell's values scatter about the glass's. Springs kept the hot anions from pairing. So fast a quench leaves more disorder than a real glass has, and the composition may really crystallise or unmix. VASP then calculated the cells in r²SCAN+rVV10 at one k-point, without spin. A cell counts as relaxed if no force is over 0.15 eV/Å. A learned potential proposes how the ions follow a strain or a field, and directions in which it slides are pinned. That can leave one cell's modulus a fifth too high. The moduli are Voigt's averages, an upper bound. Neighbours are counted within 1.32 times the cation's usual distance to its three nearest anions, and their means are over the cations. The mean bond length averages each kind of bond's median. The formation energy is from the elements' crystals and molecules, whose runs had their own cutoff and k-meshes, with no correction. The electrons' responses are plain r²SCAN's. The spectrum is of independent electrons on a finer mesh, with the empty bands raised by HSE06's shift. Tauc's line is fitted where α is 30,000 to 200,000 per cm, and no gap is given where it ends well below the cells' lowest transitions. The index is at 633 nm, from ε∞ in a finite field, with that spectrum's dispersion.", "check_against_measurements": {"summary": "Against measurements on dense films and bulk glasses of oxides and oxynitrides, this method's mean error, and its root-mean-square error in a change, were: density 1% low and 5% (45 cases); Young's modulus 18% low and 21% (29 cases); index 1% high and 3% (34 cases); dielectric constant κ 3% low and 37% (76 cases); Tauc gap 13% low and 23% (31 cases, and 1 with no value). Over amorphous materials of all sorts, they were 1% high and 2% for 50 bond lengths, and 1% high and 13% for 53 coordination numbers. No formation energy or thermal conductivity was compared.", "properties": {"density": {"bar": "met", "least_change_taken_as_resolved": "12%"}, "Young's modulus": {"bar": "missed, with an error in a change of 21% (23% among films), against a bar of 11% and 64% for predicting no change", "least_change_taken_as_resolved": "26%"}, "refractive index": {"bar": "missed, with an error in a change of 4.1% among films, against a bar of 3.5% and 19% for predicting no change", "least_change_taken_as_resolved": "7%"}, "dielectric constant κ": {"bar": "missed, with an error in a change of 37% (45% among films), against a bar of 15% and 90% for predicting no change", "least_change_taken_as_resolved": "57%"}, "Tauc gap": {"bar": "missed, with an error in a change of 23%, against a bar of 9% and 39% for predicting no change", "least_change_taken_as_resolved": "26%"}, "mean bond length": {"bar": "missed, with an error in a change of 2.7% among films, against a bar of 2% and 22% for predicting no change", "least_change_taken_as_resolved": "4%"}, "mean coordination number": {"bar": "missed, with an error in a change of 13% (15% among films), against a bar of 10% and 69% for predicting no change", "least_change_taken_as_resolved": "17%"}}}, "atoms_in_the_cell": {"Al": 28, "O": 60, "Si": 4, "Zr": 5}, "density_g_per_cm3": 3.562, "youngs_modulus_gpa": 140.556, "mean_coordination": 4.784, "mean_bond_length_angstrom": 1.854, "formation_energy_ev_per_atom": -3.257, "static_dielectric_constant": 10.353, "refractive_index": 1.756, "tauc_gap_ev": 5.793, "bulk_modulus_gpa": 128.647, "shear_modulus_gpa": 53.326, "electronic_dielectric_constant": 3.027, "hse06_gap_between_levels_at_gamma_ev": 5.225, "failures": [], "structure_from_the_learned_potential": {"cubic_cell_side_angstrom": 10.218, "positions_angstrom": {"Al": [[8.778, 9.037, 0.248], [8.246, 1.802, 10.216], [3.145, 1.299, 1.689], [6.355, 5.815, 4.635], [8.255, 5.354, 1.373], [7.416, 2.144, 5.727], [5.802, 1.448, 0.932], [3.778, 5.674, 8.575], [0.919, 9.77, 3.535], [9.619, 5.262, 8.763], [8.582, 7.447, 7.587], [8.17, 0.249, 3.086], [1.584, 7.338, 7.373], [7.101, 2.763, 3.046], [0.162, 1.996, 2.011], [3.738, 2.336, 8.874], [7.767, 9.313, 5.695], [0.52, 9.784, 6.589], [6.018, 0.336, 8.074], [5.362, 6.557, 2.105], [0.299, 7.059, 1.552], [4.859, 2.413, 5.952], [8.034, 7.908, 3.069], [3.595, 5.389, 5.613], [4.476, 3.955, 2.433], [5.494, 7.594, 6.923], [6.278, 7.538, 9.625], [1.037, 2.872, 9.863]], "O": [[5.793, 3.011, 1.842], [8.334, 1.833, 4.151], [0.239, 8.446, 0.449], [0.06, 6.66, 7.895], [6.304, 3.137, 6.834], [2.866, 6.105, 7.135], [9.005, 6.675, 2.365], [2.499, 0.322, 3.104], [7.19, 7.719, 6.365], [5.175, 7.964, 0.7], [6.049, 2.524, 4.536], [5.429, 6.39, 8.496], [3.592, 3.619, 5.58], [9.364, 0.37, 9.867], [4.66, 1.441, 7.661], [7.501, 3.327, 9.578], [7.884, 9.083, 1.76], [4.359, 4.021, 8.615], [9.202, 8.964, 6.823], [6.587, 9.917, 4.183], [7.123, 0.559, 6.623], [6.68, 0.868, 9.668], [4.039, 8.128, 2.782], [8.057, 5.661, 7.994], [8.801, 9.036, 4.215], [1.527, 1.52, 0.953], [2.058, 1.789, 8.813], [3.899, 1.101, 5.17], [6.522, 7.171, 3.461], [1.309, 7.963, 5.73], [5.24, 5.156, 3.426], [0.188, 5.834, 4.613], [1.021, 0.377, 5.102], [2.73, 6.182, 4.371], [7.777, 4.961, 4.999], [4.528, 8.559, 5.82], [1.549, 9.053, 7.967], [6.71, 6.087, 0.825], [4.174, 1.834, 0.266], [4.849, 0.194, 1.925], [0.977, 8.017, 3.186], [7.538, 1.426, 1.752], [9.701, 2.734, 0.57], [0.655, 2.952, 3.352], [9.595, 5.606, 0.234], [7.976, 8.01, 9.272], [8.836, 3.04, 6.382], [3.28, 2.749, 2.796], [2.179, 4.05, 0.109], [0.158, 3.655, 8.396], [8.275, 4.057, 2.602], [2.716, 6.492, 9.677], [9.932, 0.402, 2.557], [5.661, 8.825, 8.315], [4.077, 5.336, 1.334], [0.999, 3.191, 5.892], [2.895, 9.498, 0.531], [1.574, 5.97, 1.836], [0.088, 1.093, 7.459], [5.236, 5.967, 5.995]], "Si": [[1.335, 6.956, 4.424], [2.557, 5.476, 0.721], [0.033, 2.634, 7.066], [4.144, 8.98, 1.404]], "Zr": [[4.605, 9.636, 4.256], [1.239, 10.1, 9.669], [9.475, 4.12, 4.505], [6.513, 4.374, 8.31], [2.236, 2.164, 4.555]]}}, "structure_relaxed_by_dft": {"cubic_cell_side_angstrom": 10.211, "positions_angstrom": {"Al": [[8.764, 9.038, 0.248], [8.24, 1.811, 10.204], [3.14, 1.293, 1.681], [6.351, 5.816, 4.64], [8.242, 5.347, 1.38], [7.411, 2.139, 5.72], [5.794, 1.448, 0.93], [3.777, 5.666, 8.575], [0.905, 9.757, 3.526], [9.615, 5.261, 8.766], [8.583, 7.443, 7.584], [8.163, 0.253, 3.085], [1.59, 7.333, 7.373], [7.091, 2.764, 3.039], [0.158, 2.005, 2.003], [3.742, 2.332, 8.858], [7.769, 9.3, 5.693], [0.535, 9.76, 6.576], [6.014, 0.331, 8.064], [5.352, 6.569, 2.117], [0.268, 7.012, 1.504], [4.854, 2.404, 5.941], [8.031, 7.905, 3.075], [3.59, 5.38, 5.61], [4.475, 3.956, 2.44], [5.489, 7.589, 6.924], [6.278, 7.524, 9.622], [1.043, 2.882, 9.853]], "O": [[5.786, 3.016, 1.831], [8.33, 1.836, 4.145], [0.23, 8.439, 0.445], [0.067, 6.657, 7.902], [6.295, 3.126, 6.816], [2.861, 6.094, 7.135], [8.992, 6.661, 2.378], [2.488, 0.32, 3.095], [7.185, 7.705, 6.359], [5.184, 7.975, 0.695], [6.038, 2.508, 4.52], [5.428, 6.38, 8.494], [3.585, 3.61, 5.573], [9.349, 0.379, 9.863], [4.662, 1.433, 7.647], [7.501, 3.336, 9.564], [7.879, 9.076, 1.764], [4.362, 4.013, 8.601], [9.199, 8.957, 6.822], [6.589, 9.907, 4.178], [7.115, 0.55, 6.615], [6.671, 0.875, 9.654], [4.045, 8.101, 2.773], [8.058, 5.663, 7.992], [8.806, 9.037, 4.212], [1.524, 1.53, 0.947], [2.059, 1.804, 8.801], [3.893, 1.089, 5.17], [6.516, 7.175, 3.473], [1.306, 7.964, 5.734], [5.239, 5.152, 3.436], [0.181, 5.831, 4.626], [1.013, 0.38, 5.094], [2.728, 6.182, 4.373], [7.762, 4.936, 4.997], [4.521, 8.542, 5.813], [1.563, 9.044, 7.963], [6.705, 6.092, 0.833], [4.168, 1.82, 0.257], [4.841, 0.195, 1.93], [0.971, 8.012, 3.182], [7.527, 1.424, 1.748], [9.694, 2.746, 0.564], [0.659, 2.958, 3.344], [9.595, 5.625, 0.248], [7.97, 8.006, 9.266], [8.828, 3.017, 6.389], [3.281, 2.744, 2.787], [2.178, 4.071, 0.1], [0.154, 3.655, 8.393], [8.274, 4.048, 2.596], [2.739, 6.513, 9.684], [9.923, 0.412, 2.548], [5.658, 8.817, 8.306], [4.08, 5.342, 1.346], [1.003, 3.181, 5.895], [2.888, 9.504, 0.532], [1.571, 5.97, 1.845], [0.102, 1.076, 7.464], [5.232, 5.956, 6.002]], "Si": [[1.327, 6.956, 4.419], [2.563, 5.488, 0.73], [0.037, 2.621, 7.07], [4.138, 8.972, 1.398]], "Zr": [[4.606, 9.625, 4.253], [1.228, 10.103, 9.655], [9.469, 4.108, 4.506], [6.509, 4.374, 8.284], [2.231, 2.157, 4.548]]}}, "run_times": ["melt and quench on the learned potential PET-MAD-S 1.6 (with VASP's single points, to correct its pressure), 6 runs (97 to 102 atoms): 5,709 to 7,034 s each on 4 vCPUs (AMD EPYC).", "r²SCAN+rVV10 relaxation in VASP, 6 runs (97 to 102 atoms): 236 to 510 s each on 16 vCPUs (AMD EPYC, Intel Xeon).", "r²SCAN response to a field in VASP, 4 runs (97 to 102 atoms): 1,062 to 1,237 s each on 16 vCPUs (AMD EPYC, Intel Xeon).", "r²SCAN+rVV10 force constants in VASP, 4 runs (97 to 102 atoms): 371 to 645 s each on 16 vCPUs (AMD EPYC).", "r²SCAN+rVV10 elastic constants in VASP, 6 runs (97 to 102 atoms): 514 to 986 s each on 16 vCPUs (AMD EPYC, Intel Xeon).", "HSE06 levels in VASP, 4 runs (97 to 102 atoms): 78 to 164 s each on 16 vCPUs (AMD EPYC, Intel Xeon).", "r²SCAN optical spectrum in VASP, 4 runs (97 to 102 atoms): 243 to 668 s each on 16 vCPUs (AMD EPYC, Intel Xeon)."]}